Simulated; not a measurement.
{"material": "amorphous Si₇₄Sr₂₆ oxide", "nominal_atomic_percent": {"O": 63.5, "Si": 27.01, "Sr": 9.49}, "how_its_cells_were_made": "The learned potential PET-MAD-S 1.6 cooled 6 melts of about 100 atoms (starting temperature 3600 to 4400 K) at 80 to 96 K/ps, with its pressure corrected to DFT's, to 45% of their starting temperature, and then to 300 K in a few ps. VASP, in r²SCAN+rVV10 without spin, then relaxed each glass's atoms and volume at 0 K. Springs kept the hot anions from pairing. So fast a quench leaves more disorder than a real glass has, and the composition may really crystallise or unmix.", "cell": "Number 4 of 6. One cell's values scatter about the glass's.", "atoms_in_the_cell": {"O": 64, "Si": 27, "Sr": 10}, "structure": {"method": "A learned potential's quench, last relaxed in r²SCAN+rVV10 by our DFT code.", "cubic_cell_side_angstrom": 11.328, "positions_angstrom": {"O": [[0.51, 9.31, 9.72], [8.41, 9.88, 7.39], [7.88, 0.83, 6.23], [9.42, 1.95, 4.38], [6.81, 9.53, 9.87], [7.6, 0.08, 3.76], [7.78, 9.23, 1.03], [3.1, 4.95, 8.24], [6.78, 8.45, 3.31], [2.04, 1.22, 8.33], [0.71, 9.56, 4.32], [7.78, 3.93, 2.85], [0.96, 5.65, 0.77], [0.46, 0.93, 3.84], [6.32, 0.06, 8.13], [0.94, 4.84, 9.51], [1.62, 7.14, 8.55], [8.15, 7.38, 10.43], [2.69, 2.36, 5.86], [2.15, 3.33, 11.27], [10.4, 7.1, 9.03], [9.43, 9.67, 10.48], [5.25, 4.26, 3.34], [6.22, 8.71, 6.58], [4.89, 1.5, 4.27], [8.4, 8.1, 5.36], [0.78, 5.32, 6.78], [6.87, 6.13, 4.24], [7.57, 3.08, 7.85], [8.89, 0.72, 8.72], [4.84, 4.23, 0.62], [1.86, 7.17, 4.6], [10.19, 3.07, 8.81], [11.27, 8.86, 7.25], [3.15, 9.18, 3.2], [9.97, 10.9, 5.19], [4.79, 11.28, 10.3], [8.5, 2.9, 10.5], [5.63, 10.52, 2.12], [8.58, 5.16, 9.14], [10.21, 1.42, 1.9], [2.97, 3.36, 2.44], [3.84, 8.76, 5.9], [9.23, 6.93, 3.27], [0.94, 7.84, 2.41], [3.77, 0.32, 6.38], [3.92, 1.49, 0.82], [5.19, 2.45, 6.83], [10.85, 1.18, 10.71], [1.42, 1.28, 1.33], [1.04, 0.13, 6.19], [4.55, 9.44, 8.5], [10.98, 7.82, 0.33], [10.86, 3.68, 0.03], [6.9, 3.85, 5.4], [3.54, 5.92, 2.21], [0.06, 10.45, 0.79], [5.69, 4.76, 7.72], [5.36, 8.19, 1.01], [2.37, 7.91, 0.15], [11.23, 3.56, 3.28], [8.11, 7.27, 7.77], [4.0, 5.36, 5.74], [4.6, 7.02, 7.87]], "Si": [[1.54, 5.53, 8.16], [6.37, 3.56, 6.87], [10.89, 9.3, 11.06], [2.66, 2.35, 1.21], [7.89, 7.4, 3.95], [7.79, 8.53, 6.81], [10.68, 2.07, 3.38], [4.21, 4.49, 2.06], [8.61, 3.56, 8.95], [4.26, 1.77, 5.67], [4.68, 8.5, 7.2], [7.99, 8.97, 10.79], [5.6, 10.44, 9.24], [8.66, 0.57, 4.82], [0.31, 8.1, 8.58], [7.89, 0.11, 7.69], [11.29, 0.74, 0.91], [1.13, 7.31, 0.91], [10.12, 2.59, 10.38], [1.8, 8.47, 3.65], [6.36, 9.13, 1.83], [6.76, 4.51, 3.91], [4.31, 5.53, 7.28], [0.96, 4.42, 11.04], [8.84, 6.74, 9.1], [0.22, 11.0, 4.84], [2.3, 0.98, 6.79]], "Sr": [[4.41, 7.1, 4.09], [4.31, 6.54, 11.08], [3.99, 2.12, 9.69], [1.92, 4.55, 4.65], [11.02, 11.22, 8.28], [9.71, 5.01, 1.96], [3.54, 10.15, 0.88], [5.25, 10.39, 4.58], [10.93, 7.31, 5.46], [6.27, 1.59, 2.24]]}}, "density": {"method": "The volume that VASP's r²SCAN+rVV10 gave after the learned potential's quench.", "known_error": "It was 4% from the measured density (root mean square) in 45 oxide glasses and dense films.", "g_per_cm3": 3.04}, "thermal_conductivity": {"method": "Calculated by the harmonic theory of Allen and Feldman, in r²SCAN+rVV10 without spin, by our plane-wave PAW DFT code. That relaxed the cell's atoms again at its volume, to 0.003 eV/Å, and found its force constants by perturbation theory, at 500 eV and Γ. They were interpolated to 4×4×4 wavevectors, with the long-ranged forces of the Born charges. A mode's diffusivity sums its couplings to the others by the heat flux, and we gave that sum's delta function a Gaussian's standard deviation of 1.3 meV, which is four spacings of the lower half of the modes. The modes have Bose–Einstein statistics, and the structure is frozen at every temperature. Anharmonicity, the long free paths of sound waves, any electrons' heat and a film's interfaces are left out.", "known_error": "It usually reads low, and it failed its check on films. For about 55 bulk oxide glasses at room temperature, it gave a median 0.8 of the measured value, and 0.65 to 1.1 for eight in ten. About a quarter of those were measured as diffusivities, which we multiplied by our own heat capacities. For 19 oxide and nitride films the median was 0.8 too, but that range was 0.5 to 1.6, and it predicted the changes between one laboratory's films no better than assuming none. In–Zn and In–Ga–Zn oxides read 0.45 to 0.75, and no oxide of Hf or Zr could be checked. Other temperatures are nearly unchecked, and the cold values can be much lower still, as Si₃N₄'s was at 100 K.", "cautions": ["Some of these results are doubtful; see the notes after them."], "at_300_k_w_per_m_k": 0.7, "along_x_y_and_z_at_300_k_w_per_m_k": [0.67, 0.721, 0.71], "by_temperature_w_per_m_k": {"100 K": 0.381, "150 K": 0.504, "200 K": 0.59, "250 K": 0.653, "300 K": 0.7, "400 K": 0.767, "500 K": 0.81, "600 K": 0.838}, "notes_on_the_results": {"cautions": ["In this cell, some interpolated modes away from Γ are imaginary, and are left out."]}}, "dielectric_response": {"method": "Perturbation theory in r²SCAN+rVV10 by our DFT code, on a shifted 2×2×2 mesh, with the ions' part from the harmonic modes at Γ. One soft mode can dominate that part in a cell.", "known_error": "These weren't themselves checked against measurements. In 356 oxide cells both constants were a median 2% above those of a method in VASP, whose static constant erred by about 25% against measured oxides. That one was 1.6 to 1.8 times too high for five of nine films with much La or Zr, and only 0.4 to 0.6 of the four highest measured constants, those of Nb₂O₅, SrTa₂O₆, LaLuO₃ and a bismuth borate.", "electronic_dielectric_constant": 2.48, "static_dielectric_constant": 7.01, "mean_born_charges_e": {"O": -1.69, "Si": 3.12, "Sr": 2.42}}, "run_times": ["r²SCAN+rVV10 relaxation, perturbation theory with a field and Allen–Feldman sums in our DFT code (101 atoms): 492 s on 16 vCPUs (AMD EPYC)."]}